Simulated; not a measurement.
{"step": "CH3N* → CH3* + N*", "face": "ZrSi₂(021)", "about": "Part of a network of reactions for the thermal atomic layer deposition of ZrSi2 on itself. The slab was cut from the crystal at rev-vdW-DF2's lattice (a = 3.698, b = 14.789, c = 3.674 Å), and is 8.9 Å thick, with its lowest 56% of atoms held and Si outermost. In rev-vdW-DF2 it had the lowest surface energy, by only 2.8%, of 36 endings of 9 low-index faces that aren't polar, each in its smallest cell, at chemical potentials midway between those of the film's equilibria with its two neighbouring solids. In rev-vdW-DF2's tests of this slab with Cl, CO and an adatom, a finer k-mesh than the energies' moved an energy of adsorption by up to 0.02 eV (1.3%), a wider cell (where the site was the same) by 0.03 eV (2.3%), and more held layers by 0.10 eV (7.1%), where the percentages are of those energies' mean size. By rev-vdW-DF2's static energies this ending would take up more Si even at the film's Si-poor limit, so a lone fragment here binds to a face that would probably be partly covered.", "method": "Plane-wave PAW DFT in our DFT code. rev-vdW-DF2 made the structures and vibrations, from starts that learned potentials proposed, and r²SCAN+rVV10, optB88-vdW and RPBE are single points on those structures. optB88-vdW is close kin to rev-vdW-DF2, so their agreement shows little, and RPBE has no dispersion, so it binds large fragments too weakly. A star marks what is adsorbed. Each fragment is alone in its cell on a clean face, where a film that grows is crowded and rough. Energies are electronic, with no zero-point energy unless they say so. The slab is Zr18Si36, with its lowest 30 atoms held, in a cell of 0.92 nm² by 25 Å, with a dipole correction. Its k-mesh is 2×2 shifted for structures and 3×3 for energies, which are extrapolated from a Gaussian smearing of 0.2 eV. Each energy had a search for lower electronic states. rev-vdW-DF2's also tested for a magnet, and the other methods have spin only where it found one. Wavenumbers are with the slab held still, so by the reduced mass the stretch of a bond to one of its atoms is too low, by up to about half where that atom is much the lighter. Reactants and products are each at their lowest found, and apart, from runs that aren't among those timed here. Atoms count as bonded within 1.22 times the sum of their covalent radii plus 0.1 Å, and hollows of different stacking aren't told apart.", "search": "The learned potential PET-MAD began 18 scans and 40 guesses with the bonds half made, and refined the lowest, which it also tried at 24 other places. Another learned potential climbed from 32 copies of the lowest tops. DFT tried 4 of the lowest paths, and a lower one may exist. Moves between sites and conformers are taken to be faster than the step. One calculator jumped between all these structures, which is the likely cause of any warning on its trajectory's energy.", "known_errors": ["Against 15 barriers of small molecules on Ru, Rh, Ir and NiAl, derived from measurements (three are those of functionals that match molecular beams, one of them RPBE), the mean absolute error was 0.41 eV (46% of the mean size) in rev-vdW-DF2, 0.50 (55%) in r²SCAN+rVV10, 0.35 (39%) in optB88-vdW and 0.16 (18%) in RPBE. On average rev-vdW-DF2 put the 7 from the gas 0.56 eV (77%) too low, the 5 splittings on the surface 0.29 eV (31%) too low and the 3 recombinations 0.28 eV (22%) too high. In rev-vdW-DF2, 29 differences between them of over 0.2 eV (0.87 on average) were 58% off, and 86% had the right sign. So rev-vdW-DF2 missed our pass mark (0.2 eV and 25%, with differences under 50% off and 85% right in sign). RPBE met it. Trends between faces are barely tested. No measured case had a halogen, a precursor or a large ligand, or was on Mo or a silicide.", "A random 162 steps were searched again on PET-MAD alone, about three times as hard and from another seed. In rev-vdW-DF2 its top was over 0.1 eV lower (about 14% of a typical barrier) in 24, and that much higher in 11. Only 10 of the lower ones were converged saddles that lead to the products, and those were at most 0.5 eV lower.", "As a test of the program alone, VASP made r²SCAN+rVV10 single points on the same structures for 1099 steps of smaller fragments without spin. Its barriers differed from our DFT code's by a mean 0.004 eV (0.6% of their mean size), and by at most 0.03."], "outcome": "The top is a saddle that was converged on DFT's forces, with a negative curvature along its mode. DFT relaxations from its two sides gave the structures before and after it. Those could stop at 0.05 eV/Å, so either may be a shelf and no true minimum.", "top_above_the_reactants_eV": {"rev-vdW-DF2": 2.08, "r²SCAN+rVV10": 2.21, "optB88-vdW": 2.07, "RPBE": 1.97, "range": "0.24 eV, 12% of their mean size (0.14 eV without RPBE)"}, "reaction_energy_eV": {"rev-vdW-DF2": -0.6, "r²SCAN+rVV10": -0.76, "optB88-vdW": -0.6, "RPBE": -0.55, "range": "0.21 eV, 33% of their mean size (0.16 eV without RPBE)", "signs": "agree"}, "rates": {"about": "By transition-state theory, at kT/h over the highest in free energy of the top and the two sides, with no tunnelling, diffusion or count of equivalent paths. Where two fragments meet, a constant is per site, and is to be multiplied by both coverages. The adsorbate's atoms vibrate harmonically on a rigid slab, with imaginary modes and those under 50 cm⁻¹ raised to that, which understates the entropy of what is loosely bound.", "°C": [200, 300, 400], "forward": {"rev-vdW-DF2_zero_point_change_to_the_top_eV": -0.11, "rev-vdW-DF2_prefactor_over_the_top_at_300_°C_per_s": "1.5e+13", "log10_rate_constant_per_s": {"rev-vdW-DF2": [-7.9, -4.2, -1.5], "r²SCAN+rVV10": [-9.3, -5.3, -2.5], "optB88-vdW": [-7.8, -4.0, -1.4], "RPBE": [-6.7, -3.2, -0.7], "range": [2.6, 2.1, 1.8], "range_without_RPBE": [1.5, 1.3, 1.1]}}, "backward": {"rev-vdW-DF2_zero_point_change_to_the_top_eV": -0.02, "rev-vdW-DF2_prefactor_over_the_top_at_300_°C_per_s": "1.3e+13", "log10_rate_constant_per_s": {"rev-vdW-DF2": [-15.3, -10.3, -6.8], "r²SCAN+rVV10": [-18.3, -12.8, -8.9], "optB88-vdW": [-15.1, -10.1, -6.6], "RPBE": [-13.5, -8.8, -5.5], "range": [4.8, 4.0, 3.4], "range_without_RPBE": [3.2, 2.7, 2.3]}}}, "in_rev-vdW-DF2": {"apart": {"CH3N*": "N to 1 Si and 2 Zr", "CH3*": "C to 1 Si and 1 Zr; H to 1 Zr", "N*": "N to 2 Si and 2 Zr"}, "along_the_path": {"before": {"eV_against_the_top_on_the_structures_mesh": -2.06, "parting_C1–N5_Å": 1.48, "bonded": "N to 1 Si and 2 Zr"}, "top": {"eV_against_the_top_on_the_structures_mesh": 0.0, "parting_C1–N5_Å": 2.08, "bonded": "C to 1 Si; N to 1 Si and 2 Zr"}, "after": {"eV_against_the_top_on_the_structures_mesh": -1.95, "parting_C1–N5_Å": 3.01, "bonded": "C to 1 Si; N to 1 Si and 2 Zr"}}, "at_the_top": {"bonds_to_the_slab_Å": {"C1–Si(s)": [2.27], "N5–Si(s)": [1.76], "N5–Zr(s)": [2.18, 2.18]}, "own_bonds_Å": {"C1–H2": 1.1, "C1–H3": 1.09, "C1–H4": 1.1}, "bader_charge_e": -1.57, "bader_charges_e": {"C1": -0.15, "H2": 0.05, "H3": 0.07, "H4": 0.05, "N5": -1.58}, "work_function_eV": {"clean": 4.95, "with_it": 4.51}, "d_band_centre_of_the_bonded_atoms_when_clean_eV": 1.31, "largest_move_of_a_slab_atom_Å": 0.29, "wavenumbers_cm-1": "590i 99 143 215 284 444 567 709 756 1086 1349 1405 2956 3083 3105", "structure_Å": "C1 0.00 0.00 2.24; H2 0.10 1.05 2.54; H3 0.87 -0.59 2.53; H4 -0.94 -0.47 2.55; N5 0.67 -0.45 0.32; Si(s) -0.79 0.53 0.18; Zr(s) -0.06 -2.05 -0.96; Zr(s) 1.87 0.83 -0.96"}}, "run_times": ["a search for a fragment's poses with the learned potential PET-MAD (59 atoms): 139 s on 16 vCPUs (AMD EPYC).", "a search for a step's saddles with the learned potential PET-MAD (59 atoms): 885 s on 16 vCPUs (Intel Xeon).", "rev-vdW-DF2 search for a saddle and its ends in our DFT code, with the learned potential PET-MAD choosing the steps, 2 runs (59 atoms): 196 to 665 s each on 16 vCPUs (AMD EPYC, Intel Xeon).", "rev-vdW-DF2 relaxation of a slab in our DFT code (54 atoms): 18 s on 16 vCPUs (AMD EPYC).", "rev-vdW-DF2 single point on a slab in our DFT code, with a search for lower electronic states, 3 runs (54 to 59 atoms): 11 to 147 s each on 16 vCPUs (AMD EPYC).", "r²SCAN+rVV10 single point on a slab in our DFT code, with a search for lower electronic states, 2 runs (54 to 59 atoms): 105 to 164 s each on 16 vCPUs (Intel Xeon).", "optB88-vdW single point on a slab in our DFT code, with a search for lower electronic states, 2 runs (54 to 59 atoms): 23 to 50 s each on 16 vCPUs (AMD EPYC, Intel Xeon).", "RPBE single point on a slab in our DFT code, with a search for lower electronic states, 2 runs (54 to 59 atoms): 16 to 31 s each on 16 vCPUs (AMD EPYC, Intel Xeon).", "searches for saddles and their ends with a learned potential, and not DFT (59 atoms): 31 s on one shared H100.", "rev-vdW-DF2 force constants of an adsorbate by finite differences in our DFT code (59 atoms): 1,112 s on 16 vCPUs (Intel Xeon)."]}